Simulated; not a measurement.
{"formula": "Rb2KAlH6", "space_group": "Fm-3m", "property": "Bader charges", "method": {"name": "r²SCAN, with Bader's analysis of the density", "program": "our DFT code", "known_error": "In our tests on over 100 crystals, our DFT code's and VASP's mean charges of an element differed by 0.01 e in the median, and by about 0.3 e at most, in perchlorates, where our DFT code's match a calculation with all the electrons."}, "notes": ["A Bader charge is not an oxidation state: in a salt it's usually smaller, and in an alloy it also counts how the atoms share the space.", "Our own script averages the atoms' charges, and gives any maximum of the density on a bond between two like atoms of a non-metal or metalloid to those atoms.", "The remaining notes are on the crystal's structure and ground state.", "The gap in r²SCAN is typically 20 to 30% too narrow, by our tests."], "structure": {"cell": {"a": 8.617}, "sites": [["Rb", "8c", 0.25, 0.25, 0.25], ["K", "4a", 0, 0, 0], ["Al", "4b", 0.5, 0.5, 0.5], ["H", "24e", 0.2949, 0, 0]], "relaxed_in": "r²SCAN", "starting_structure": "a calculated one from the Alexandria database"}, "values": {"mean_charges_e": {"Rb": 0.81, "K": 0.77, "Al": 2.35, "H": -0.79}, "mean_basin_volumes_Å3": {"Rb": 27.5, "K": 20.3, "Al": 4.7, "H": 13.3}}, "ground_state": {"method": "r²SCAN", "program": "our DFT code", "energy_above_hull_meV_per_atom": 0, "magnetic_order": "none"}, "run_times": {"this_property": ["Our DFT code, r²SCAN single point with Bader charges (10 atoms, 6×6×6 k-mesh): 11 s on 4 vCPUs (Intel Xeon)."]}}